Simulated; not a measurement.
{"series": "As on Al's site in different crystals, at a charge of −2, as a scatterer of heat", "what_changes": "the host, in order of its own conductivity", "about": "These values are gathered from the members' own records, and the series may have further members that aren't given here. A pair of members is compared in the methods that have both. The methods disagree on it if two put it in opposite orders, each by more than any stated margin, and it's otherwise too close to tell if one is within that margin. Signs are counted likewise. A percentage is null where the mean size is within the margin. Agreement between methods doesn't show that they're right.", "quantities": [{"quantity": "the thermal resistivity that 1e20 defects per cm³ add at 300 K, in m K/kW", "methods_and_checks": ["Each value is from VASP's force constants in that method, our T-matrix for one defect, and phono3py's Boltzmann equation, with our own sum over the three lowest branches. HSE06 and PBEsol take part of their force constants from r²SCAN, so the three aren't independent. Scattering by free carriers is left out, and for dopants that give them the measured added resistivity is typically four times r²SCAN's. For other impurities r²SCAN's is typically off by a factor of 1.6, either way. Both missed our pass mark of 1.5. Defects nearly always lower the conductivity, so the tally of signs says little here."], "members": [{"member": "Al2O3", "note": "In r²SCAN the guest has moved 0.8 Å off the site of the Al that it replaces, so it isn't a plain substitution.", "r²SCAN": 13.7, "HSE06": 14.6, "PBEsol": 15.4}, {"member": "AlN", "note": "In r²SCAN the guest has moved 0.5 Å off the site of the Al that it replaces, so it isn't a plain substitution.", "r²SCAN": 8.35, "HSE06": 8.42, "PBEsol": 9.38}], "agreement": {"all methods": {"on_each_member's_sign": {"agree": 2, "disagree": 0}, "on_each_pair's_order": {"agree": 1, "disagree": 0}}, "HSE06 against r²SCAN": {"on_each_member's_sign": {"agree": 2, "disagree": 0}, "on_each_pair's_order": {"agree": 1, "disagree": 0}, "mean_difference": 0.485, "mean_absolute_difference_as_percent_of_the_mean_size": 4.4, "mean_absolute_difference_in_changes_between_members_as_percent_of_their_mean_size": 15.5}, "PBEsol against r²SCAN": {"on_each_member's_sign": {"agree": 2, "disagree": 0}, "on_each_pair's_order": {"agree": 1, "disagree": 0}, "mean_difference": 1.37, "mean_absolute_difference_as_percent_of_the_mean_size": 12.4, "mean_absolute_difference_in_changes_between_members_as_percent_of_their_mean_size": 12.5}}}, {"quantity": "the fall in the conductivity, as a mean over directions, at 300 K with 1e20 defects per cm³, in per cent", "methods_and_checks": ["Each value is from VASP's force constants in that method, our T-matrix for one defect, and phono3py's Boltzmann equation, with our own sum over the three lowest branches. HSE06 and PBEsol take part of their force constants from r²SCAN, so the three aren't independent. Scattering by free carriers is left out, and for dopants that give them the measured added resistivity is typically four times r²SCAN's. For other impurities r²SCAN's is typically off by a factor of 1.6, either way. Both missed our pass mark of 1.5. Defects nearly always lower the conductivity, so the tally of signs says little here."], "members": [{"member": "Al2O3", "note": "In r²SCAN the guest has moved 0.8 Å off the site of the Al that it replaces, so it isn't a plain substitution.", "r²SCAN": 34.8, "HSE06": 34.9, "PBEsol": 35.6}, {"member": "AlN", "note": "In r²SCAN the guest has moved 0.5 Å off the site of the Al that it replaces, so it isn't a plain substitution.", "r²SCAN": 73.9, "HSE06": 73.8, "PBEsol": 74.3}], "agreement": {"margin": 1.0, "all methods": {"on_each_member's_sign": {"agree": 2, "disagree": 0}, "on_each_pair's_order": {"agree": 1, "disagree": 0}}, "HSE06 against r²SCAN": {"on_each_member's_sign": {"agree": 2, "disagree": 0}, "on_each_pair's_order": {"agree": 1, "disagree": 0}, "mean_difference": 0.0, "mean_absolute_difference_as_percent_of_the_mean_size": 0.2, "mean_absolute_difference_in_changes_between_members_as_percent_of_their_mean_size": 0.5}, "PBEsol against r²SCAN": {"on_each_member's_sign": {"agree": 2, "disagree": 0}, "on_each_pair's_order": {"agree": 1, "disagree": 0}, "mean_difference": 0.6, "mean_absolute_difference_as_percent_of_the_mean_size": 1.1, "mean_absolute_difference_in_changes_between_members_as_percent_of_their_mean_size": 1.0}}}, {"quantity": "the guest's mean stiffness against being moved alone, as a change in per cent from that of the atom that it replaces", "methods_and_checks": ["Each value is from VASP's force constants in that method, our T-matrix for one defect, and phono3py's Boltzmann equation, with our own sum over the three lowest branches. HSE06 and PBEsol take part of their force constants from r²SCAN, so the three aren't independent. Scattering by free carriers is left out, and for dopants that give them the measured added resistivity is typically four times r²SCAN's. For other impurities r²SCAN's is typically off by a factor of 1.6, either way. Both missed our pass mark of 1.5."], "members": [{"member": "Al2O3", "note": "In r²SCAN the guest has moved 0.8 Å off the site of the Al that it replaces, so it isn't a plain substitution.", "r²SCAN": -12.0, "HSE06": -11.0, "PBEsol": -12.0}, {"member": "AlN", "note": "In r²SCAN the guest has moved 0.5 Å off the site of the Al that it replaces, so it isn't a plain substitution.", "r²SCAN": -39.0, "HSE06": -35.0, "PBEsol": -40.0}], "agreement": {"margin": 2.0, "all methods": {"on_each_member's_sign": {"agree": 2, "disagree": 0}, "on_each_pair's_order": {"agree": 1, "disagree": 0}}, "HSE06 against r²SCAN": {"on_each_member's_sign": {"agree": 2, "disagree": 0}, "on_each_pair's_order": {"agree": 1, "disagree": 0}, "mean_difference": 2.5, "mean_absolute_difference_as_percent_of_the_mean_size": 9.8, "mean_absolute_difference_in_changes_between_members_as_percent_of_their_mean_size": 11.1}, "PBEsol against r²SCAN": {"on_each_member's_sign": {"agree": 2, "disagree": 0}, "on_each_pair's_order": {"agree": 1, "disagree": 0}, "mean_difference": -0.5, "mean_absolute_difference_as_percent_of_the_mean_size": 2.0, "mean_absolute_difference_in_changes_between_members_as_percent_of_their_mean_size": 3.7}}}]}